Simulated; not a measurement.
{"formula": "Sc4SnCSb", "space_group": "Cmcm", "property": "optical response and colour of a metal", "method": {"name": "r²SCAN", "program": "dft", "known_error": "In our tests on 21 metals, its reflectance near 633 nm missed the measured one by 4 percentage points in the median, but by 19 to 28 in copper, TiN and AuAl₂, and in an earlier test by 38 in VN."}, "notes": ["The spectrum is that of independent particles, without local fields or spin–orbit coupling. The free electrons' damping isn't calculated, but taken as 0.1 eV. The transitions between bands are smeared by 0.1 eV, and their lifetimes, which would smooth peaks and dips, are left out.", "A reflectance is a flat surface's at normal incidence, and the colour is that of its mirror reflection in daylight. They and ε are means over polarisations. The film is free-standing and has that mean ε, and the sunlight is AM1.5G. The sphere is far smaller than the wavelength, and a value for a range is a mean over photon energy.", "The lowest plasmon is taken as the first energy at which ε₁ rises through zero with an ε₂ under 2, or under 5 if that zero is sharp. The strongest peak of energy loss can lie far higher. Over 8 eV ε₁ often grazes zero, so the plasmon can be many eV wide, and another zero could have counted. Its energy hasn't been tested against measurement."], "structure": {"cell": {"a": 6.301, "b": 14.836, "c": 6.302}, "sites": [["Sc", "4c", 0, 0.0957, 0.25], ["Sc", "4c", 0, 0.4032, 0.25], ["Sc", "8d", 0.25, 0.25, 0], ["Sn", "4c", 0, 0.8944, 0.25], ["C", "4c", 0, 0.2499, 0.25], ["Sb", "4c", 0, 0.6056, 0.25]], "relaxed_in": "r²SCAN", "starting_structure": "a calculated one from the Alexandria database"}, "values": {"unscreened_plasma_energy_of_free_electrons_eV": 2.16, "least_unscreened_plasma_energy_over_polarisations_eV": 2.08, "polarisation_of_plasmon_and_onset": "none, as they are those of the mean ε", "lowest_plasmon_eV": 15.19, "interband_onset_eV": null, "reflectance_percent": {"450 nm": 42, "550 nm": 44, "633 nm": 45, "650 nm": 45}, "permittivity_at_633_nm": {"ε1": 8.9, "ε2": 16}, "interband_ε2": {"0.5 eV": 17, "0.75 eV": 16, "1 eV": 20, "1.25 eV": 15, "1.5 eV": 13, "2 eV": 16, "3 eV": 12, "5 eV": 8.5}, "colour_CIELAB": {"L*": 72, "a*": 2, "b*": 3, "C*": 3}, "sunlight_absorbed_by_an_opaque_piece_percent": 56, "daylight_through_a_10_nm_film_percent": 30, "width_of_hyperbolic_range_eV": 0.0, "absorption_of_a_small_sphere_in_water_um2_per_um3": {"400 to 700 nm": 13, "700 to 1350 nm": 5.6}, "mean_interband_ε2_from_800_to_2500_nm": 16}, "ground_state": {"method": "r²SCAN", "program": "dft", "energy_above_hull_meV_per_atom": 32, "magnetic_order": "none"}, "notes_on_the_results": {"notes": ["The free electrons' plasma energy is 2.16 eV (2.2 along a, 2.1 along b and 2.2 along c). The mean ε₁ first rises through zero at 0.54 eV, but with an ε₂ of 18 that is too damped to count as a plasmon. The lowest zero that is sharp, or has little loss, is the plasmon at 15.19 eV.", "Up to 8 eV, the mean ε₂ of the transitions between bands has local peaks of 20 at 1.0 eV and 16 at 2.0 eV. It is already over 1 at 0.3 eV, the lowest energy that is looked at, so no onset is given. A clear window, in which it stays under 1 just above the plasmon, is looked for only where the plasmon lies under 5 eV.", "The absorption of a small sphere of it in water has no strong, clear peak between 0.5 and 5 eV, but rises to 57 μm² per μm³ by 5 eV. The sphere's plasmon needs ε₁ near −3.5 and a small ε₂.", "From 4.13 eV to 5.60 eV, ε₁ is negative for one polarisation and positive for another. But to count as hyperbolic it has to be larger in size than ε₂ in both, and no such range is 0.05 eV wide. Within that stretch it comes nearest at 4.71 eV, where ε is −2.9 + 10i along a, 2.6 + 9.7i along b and −0.96 + 9.9i along c."]}, "run_times": {"this_property": ["r²SCAN single point with independent-particle optics (14 atoms, 200 k-points, 100-point k-mesh for the optics, 203 bands, k·p interpolation between the k-points): 2.8 min on 4 vCPUs (AMD EPYC)."]}}